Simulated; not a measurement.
{"formula": "LaYO3", "space_group": "Pnma", "property": "Bader charges", "method": {"name": "r²SCAN, with Bader's analysis of the density", "program": "our DFT code", "known_error": "In our tests on over 100 crystals, our DFT code's and VASP's mean charges of an element differed by 0.01 e in the median, and by about 0.3 e at most, in perchlorates, where our DFT code's match a calculation with all the electrons."}, "notes": ["A Bader charge is not an oxidation state: in a salt it's usually smaller, and in an alloy it also counts how the atoms share the space.", "Our own script averages the atoms' charges, and gives any maximum of the density on a bond between two like atoms of a non-metal or metalloid to those atoms.", "The remaining notes are on the crystal's structure and ground state.", "The gap in r²SCAN is typically 20 to 30% too narrow, by our tests."], "values": {"mean_charges_e": {"La": 2.1, "Y": 2.2, "O": -1.43}, "mean_basin_volumes_Å3": {"La": 19.1, "Y": 12.1, "O": 15.1}}, "structure": {"cell": {"a": 6.089, "b": 8.526, "c": 5.885}, "sites": [["La", "4c", 0.0489, 0.25, 0.4844], ["Y", "4a", 0, 0, 0], ["O", "4c", 0.4405, 0.25, 0.6296], ["O", "8d", 0.1938, 0.569, 0.692]], "relaxed_in": "r²SCAN", "starting_structure": "a calculated one from the Materials Project"}, "ground_state": {"method": "r²SCAN", "program": "our DFT code", "energy_above_hull_meV_per_atom": 16, "magnetic_order": "none"}, "run_times": {"this_property": ["Our DFT code, r²SCAN single point with Bader charges (20 atoms, 144 k-points): 21 s on 4 vCPUs (AMD EPYC)."]}}